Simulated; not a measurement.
{"material": "Fe(110) on Bi₂O₃(−101) (bismite structure)", "family": "metal films on oxides and halides", "design": {"metal": "Fe(110)", "substrate": "Bi2O3(-101)"}, "interface": "Fe(110) on Bi₂O₃(−101) (bismite structure)", "metal_structure": "bcc", "model": "A clean film on a clean face, at 0 K. It is strained to a common cell with at least six of its atoms to a layer, and never to a smaller one or a multiple of that, even where the two lattices match, so it usually meets the face at many different sites. The work of adhesion is the work to part them, or twice the metal's surface energy if that is less. The contact angle follows from it by the Young–Dupré equation.", "method": "r²SCAN+rVV10 with PAW at 450 eV, in the DFT code. The learned potential PET-MAD searched for the face's reconstruction and the film's placing, and DFT relaxed the lowest that it found, with the ceramic's lower half held and the film's outer layers rigid. There is no dipole correction. Each material's crystal and surface energy, and an insulator's band edges, were calculated once beforehand, and aren't among this design's timed runs.", "check_against_measurements": {"summary": "The work of adhesion was compared with published wetting, mostly read at second hand (Harding 1970, Ogino 1973, Li 1992, Gladkikh 2015, and others). Nearly all is of liquid drops, whose works were divided by 0.78, the median ratio of the liquids' measured tensions to the calculated surface energies. On 46 pairs, changes were 0.73 J/m² off, against 0.84 for predicting none, but changes of substrate alone were no better than predicting none, and Fe, Co and Ni on silica came out about 1 J/m² too low. So the least change is supported only for a change of metal. A single contact angle, fitted to all pairs, does better, at 0.60. Pairs that reacted in the laboratory were left out, though some are allowed here, such as Ti on MgO. The angle was not scored, and the height and the barrier are unchecked. Three pairs that were found later, on Y₂O₃ and BaTiO₃, were missed by 0.4 to 0.6 J/m², and leave those figures nearly as they are. Only 16 of the listed crystals were compared, so the rest are unchecked, as are films of Sb, Bi and compounds.", "properties": {"work of adhesion": {"bar": "missed, with an error in a change of 0.73 J/m² where at most 0.45 was allowed, and 73% of signs right where 80% were needed", "least_change_taken_as_resolved": "0.8 J/m²"}}, "failed": {"a work of adhesion's change between two substrates": "an error in a change of 0.68 J/m², against a bar of 0.45 and 0.60 for predicting no change"}}, "warnings": ["PET-MAD has no spin and distorts iron films, so this placing is little better than random. A defect left in the film can lower the work by about 0.25 J/m².", "The pair was screened for reactions by a potential with no spin, which can miss this metal's.", "There is no spin–orbit coupling, which weakens the bonds of metallic bismuth, and lowers the conduction edge of a compound of lead or bismuth."], "work_of_adhesion_J_per_m2": 1.63, "work_to_part_J_per_m2": 1.63, "work_to_part_before_sides_relax_J_per_m2": 4.54, "work_to_part_by_PET_MAD_J_per_m2": 1.93, "given_back_as_sides_relax_J_per_m2": {"film": 0.18, "ceramic": 2.73}, "contact_angle_degrees": 115, "metal_surface_energy_J_per_m2": 2.84, "ceramic_surface_energy_mean_of_both_faces_J_per_m2": 0.58, "first_layer_above_highest_ceramic_atom_angstrom": 1.42, "first_layer_to_nearest_ceramic_atom": {"Fe–O": {"least_angstrom": 1.91, "mean_angstrom": 2.59, "film_atoms": 11, "film_atoms_near_the_least": 6, "near_means_within_angstrom": 0.35}, "Fe–Bi": {"least_angstrom": 2.63, "mean_angstrom": 2.99, "film_atoms": 11, "film_atoms_near_the_least": 5, "near_means_within_angstrom": 0.35}}, "in_the_top_angstrom_of_a_cell_of_the_bare_face": "4 Bi and 5 O", "area_angstrom2": 60.5, "film_principal_strains": [0.0241, -0.0677], "angle_as_laid_between_film_shortest_in_plane_bond_and_face_shortest_repeat_degrees": 35.7, "k_mesh": [4, 3, 1], "electron_barrier_with_HSE06_edges_eV": 1.46, "ceramic_HSE06_gap_on_its_mesh_eV": 3.32, "barrier_range_over_the_middle_atoms_eV": 0.96, "barrier_definition": "The bulk's HSE06 conduction edge, lined up on the electrostatic potential at the slab's middle atoms, less the slab's r²SCAN+rVV10 Fermi level. The range is the span of those atoms' line-ups. That span is between single sites of a thin, relaxed slab, and isn't the mean's error. In 173 test designs the innermost atoms alone moved the mean by at most about 0.25 eV.", "bulk_HSE06_and_r2SCAN_edges_seconds_on_16_CPUs": 382, "crystals": ["Bi₂O₃ is indexed in P21/c, with a = 5.855 Å, b = 8.078 Å, c = 7.450 Å, β = 112.7°, as DFT relaxed it. It started from the Crystallography Open Database's entry 1526458, which PET-MAD relaxed first."], "structure_relaxed_by_PET_MAD": {"cell_angstrom": [[7.492, 0.0, 0.0], [0.0, 8.078, 0.0], [0.0, 0.0, 28.069]], "elements": ["O", "O", "Bi", "Bi", "O", "O", "Bi", "Bi", "O", "O", "O", "O", "Bi", "Bi", "O", "O", "Bi", "Bi", "O", "O", "O", "O", "Bi", "Bi", "O", "O", "Bi", "Bi", "O", "O", "O", "O", "Bi", "Bi", "O", "O", "Bi", "Bi", "O", "O", "Fe", "Fe", "Fe", "Fe", "Fe", "Fe", "Fe", "Fe", "Fe", "Fe", "Fe", "Fe", "Fe", "Fe", "Fe", "Fe", "Fe", "Fe", "Fe", "Fe", "Fe", "Fe", "Fe", "Fe", "Fe", "Fe", "Fe", "Fe", "Fe", "Fe", "Fe", "Fe", "Fe", "Fe", "Fe", "Fe", "Fe", "Fe", "Fe", "Fe", "Fe", "Fe", "Fe", "Fe"], "positions_angstrom": [[3.703, 2.321, 5.659], [6.666, 3.661, 6.012], [1.277, 2.805, 5.5], [4.377, 0.269, 5.749], [2.112, 4.674, 5.866], [6.638, 0.761, 6.08], [4.543, 4.333, 5.652], [0.209, 6.964, 5.895], [2.162, 7.916, 6.366], [5.519, 6.319, 6.51], [1.11, 2.402, 7.571], [4.345, 0.461, 7.842], [6.369, 2.328, 7.797], [1.833, 4.733, 8.411], [0.348, 6.73, 7.961], [4.498, 4.21, 7.813], [2.276, 0.233, 8.463], [5.592, 5.94, 8.602], [7.208, 4.432, 9.211], [2.94, 6.463, 9.43], [5.984, 2.099, 10.483], [2.015, 4.161, 10.601], [3.86, 2.628, 10.816], [7.03, 8.251, 11.158], [4.759, 4.571, 10.85], [0.997, 1.686, 11.126], [7.434, 3.585, 11.24], [3.179, 6.002, 11.553], [4.294, 7.945, 11.772], [1.002, 6.783, 12.15], [4.009, 2.597, 12.959], [6.646, 0.574, 13.229], [0.776, 2.27, 14.799], [4.2, 4.516, 14.513], [1.981, 8.434, 14.709], [6.752, 4.358, 15.506], [4.492, 8.73, 13.726], [0.536, 6.881, 14.237], [2.322, 5.642, 14.788], [5.28, 6.555, 15.333], [9.406, 10.717, 17.087], [11.357, 12.107, 17.042], [9.754, 8.301, 16.692], [11.767, 9.717, 16.843], [13.544, 11.168, 16.686], [8.081, 12.649, 16.777], [10.009, 5.891, 16.657], [11.999, 7.471, 16.647], [7.276, 9.161, 17.083], [13.398, 5.502, 16.802], [7.833, 6.985, 17.088], [7.652, 11.222, 18.62], [9.659, 12.658, 18.607], [8.866, 9.166, 18.696], [10.896, 10.639, 18.76], [12.906, 12.138, 18.705], [7.343, 5.476, 18.737], [9.374, 6.921, 18.66], [11.21, 8.384, 18.688], [13.187, 9.835, 18.698], [11.607, 6.029, 18.481], [13.573, 7.486, 18.507], [9.068, 10.411, 20.55], [11.111, 11.88, 20.55], [9.749, 8.208, 20.55], [11.792, 9.677, 20.55], [13.835, 11.145, 20.55], [8.387, 12.614, 20.55], [10.43, 6.005, 20.55], [12.473, 7.473, 20.55], [7.024, 8.942, 20.55], [13.154, 5.27, 20.55], [7.706, 6.739, 20.55], [7.706, 10.778, 22.568], [9.749, 12.247, 22.568], [8.387, 8.575, 22.568], [10.43, 10.044, 22.568], [12.473, 11.513, 22.568], [7.024, 4.903, 22.568], [9.068, 6.372, 22.568], [11.111, 7.841, 22.568], [13.154, 9.309, 22.568], [11.792, 5.637, 22.568], [13.835, 7.106, 22.568]]}, "structure_relaxed_by_DFT": {"cell_angstrom": [[7.492, 0.0, 0.0], [0.0, 8.078, 0.0], [0.0, 0.0, 28.069]], "elements": ["O", "O", "Bi", "Bi", "O", "O", "Bi", "Bi", "O", "O", "O", "O", "Bi", "Bi", "O", "O", "Bi", "Bi", "O", "O", "O", "O", "Bi", "Bi", "O", "O", "Bi", "Bi", "O", "O", "O", "O", "Bi", "Bi", "O", "O", "Bi", "Bi", "O", "O", "Fe", "Fe", "Fe", "Fe", "Fe", "Fe", "Fe", "Fe", "Fe", "Fe", "Fe", "Fe", "Fe", "Fe", "Fe", "Fe", "Fe", "Fe", "Fe", "Fe", "Fe", "Fe", "Fe", "Fe", "Fe", "Fe", "Fe", "Fe", "Fe", "Fe", "Fe", "Fe", "Fe", "Fe", "Fe", "Fe", "Fe", "Fe", "Fe", "Fe", "Fe", "Fe", "Fe", "Fe"], "positions_angstrom": [[3.703, 2.321, 5.659], [6.666, 3.661, 6.012], [1.277, 2.805, 5.5], [4.377, 0.269, 5.749], [2.112, 4.674, 5.866], [6.638, 0.761, 6.08], [4.543, 4.333, 5.652], [0.209, 6.964, 5.895], [2.162, 7.916, 6.366], [5.519, 6.319, 6.51], [1.11, 2.402, 7.571], [4.345, 0.461, 7.842], [6.369, 2.328, 7.797], [1.833, 4.733, 8.411], [0.348, 6.73, 7.961], [4.498, 4.21, 7.813], [2.276, 0.233, 8.463], [5.592, 5.94, 8.602], [7.208, 4.432, 9.211], [2.94, 6.463, 9.43], [5.991, 2.07, 10.442], [2.028, 4.122, 10.579], [3.858, 2.612, 10.736], [7.027, 8.216, 11.082], [4.753, 4.546, 10.79], [1.005, 1.646, 11.026], [7.445, 3.549, 11.221], [3.194, 5.963, 11.538], [4.382, 7.857, 11.747], [0.968, 6.664, 12.075], [3.999, 2.528, 12.86], [6.71, 0.511, 13.156], [0.713, 2.39, 14.584], [4.111, 4.35, 14.417], [2.118, 8.366, 14.479], [6.992, 4.494, 15.348], [4.497, 8.667, 13.709], [0.554, 6.882, 14.142], [2.194, 5.427, 14.992], [4.759, 6.581, 15.341], [9.334, 10.631, 16.954], [11.306, 12.051, 17.005], [9.829, 8.449, 16.425], [11.932, 9.901, 16.763], [13.929, 11.346, 16.769], [8.561, 12.827, 16.607], [10.643, 6.216, 16.617], [12.712, 7.731, 16.792], [7.181, 9.181, 16.828], [13.333, 5.5, 16.711], [7.863, 6.998, 17.01], [7.858, 10.992, 18.861], [9.889, 12.472, 18.86], [8.588, 8.79, 18.828], [10.627, 10.272, 18.902], [12.668, 11.744, 18.888], [7.208, 5.126, 18.804], [9.286, 6.593, 18.821], [11.255, 8.069, 18.771], [13.314, 9.528, 18.825], [11.955, 5.875, 18.809], [13.991, 7.333, 18.888], [9.24, 10.636, 20.888], [11.283, 12.105, 20.888], [9.921, 8.433, 20.888], [11.964, 9.902, 20.888], [14.007, 11.371, 20.888], [8.558, 12.84, 20.888], [10.602, 6.23, 20.888], [12.645, 7.699, 20.888], [7.196, 9.168, 20.888], [13.326, 5.496, 20.888], [7.878, 6.965, 20.888], [7.878, 11.004, 22.906], [9.921, 12.472, 22.906], [8.558, 8.801, 22.906], [10.602, 10.269, 22.906], [12.645, 11.738, 22.906], [7.196, 5.129, 22.906], [9.24, 6.597, 22.906], [11.283, 8.066, 22.906], [13.326, 9.535, 22.906], [11.964, 5.863, 22.906], [14.007, 7.332, 22.906]]}, "notes_on_the_results": {"warnings": ["The ceramic's top, from which the height is taken, is at its highest O, and 1.27 Å above the bare face's. Of the atoms in its outer 1 Å, 4 of 5 O have risen by 0.86 to 1.68 Å, 2 of 4 Bi have risen by 0.44 to 0.89 Å, 1 of 5 O has sunk by 0.17 Å and 1 of 4 Bi has sunk by 0.19 Å. The rest have kept their heights within 0.1 Å.", "Relaxed from where they part, the two sides would give 1.76 J/m². The work to part is less, since a side lies lower when it's relaxed as it was first made.", "The ceramic itself would cleave for less than the work of adhesion, at 1.16 J/m².", "In every placing that PET-MAD tried, some atom left its layer, so this interface is not abrupt."]}, "run_times": ["search of a film's placings with PET-MAD (84 atoms): 124 s on 16 vCPUs (AMD EPYC).", "r²SCAN+rVV10 relaxation of a slab, 7 runs (40 to 84 atoms): 51 to 2,961 s each on 16 vCPUs (AMD EPYC).", "r²SCAN+rVV10 levels of a slab (84 atoms): 162 s on 16 vCPUs (AMD EPYC)."]}